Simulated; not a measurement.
{"formula": "TlReBr6", "space_group": "C2/c", "property": "magnetic ground state among collinear orders", "method": {"name": "r²SCAN+rVV10", "program": "dft", "known_error": "On oxides and halides that come out as metals without a U in our tests, it told rightly whether a magnet has a net moment or is an antiferromagnet in 25 of 44, and gave moments to 32 of 38 that have no magnetic order. Its competing phases and elements may have used any of our builds. Put on one zero, their energies agreed within 0.13 meV per atom in nine of ten, but about one magnetic run in fifty ended in another state."}, "notes": ["The moments are spins alone, and a site's is that within a sphere whose radius is about 0.4 of its atom's shortest bond. That holds only a third to three quarters of a 4d or 5d ion's spin.", "The values with spin–orbit coupling rest on a further run, with no atom moved and the spins started along c. All the others leave it out.", "The polarisation is averaged over about 0.1 eV.", "Without a U, r²SCAN+rVV10 can turn an insulating oxide or halide with moments into a metal.", "The magnetic orders were compared without spin–orbit coupling, which is strong on Re, and can change which is lowest.", "r²SCAN+rVV10 can give a metal moments that are too large, or that the real one lacks, and can choose the wrong order."], "caution": "Some of these results are doubtful; see the notes after them.", "structure": {"cell": {"a": 10.154, "b": 8.428, "c": 11.28, "beta": 94.61}, "sites": [["Tl", "4e", 0, 0.5198, 0.25], ["Re", "4c", 0.25, 0.25, 0], ["Br", "8f", 0.0289, 0.1657, 0.9171], ["Br", "8f", 0.184, 0.2094, 0.2068], ["Br", "8f", 0.1787, 0.4688, 0.5018]], "relaxed_in": "r²SCAN+rVV10", "starting_structure": "a calculated one from the Alexandria database"}, "values": {"magnetic_order": "ferromagnetic", "kind_of_order_is_decided_in_this_method": true, "net_moment_μB_per_formula_unit": 2.0, "magnetisation_T": 0.097, "site_moments_μB": {"Re": 1.43}, "spin_polarisation_at_fermi_level_percent": 100, "whole_band_gap_of_the_insulating_spin_eV": 1.35, "with_spin_orbit": {"sizes_of_spin_moments_μB": {"Re": 1.38}, "net_spin_moment_μB_per_formula_unit": 1.94}, "without_it_on_the_same_k_points": {"sizes_of_spin_moments_μB": {"Re": 1.43}, "net_spin_moment_μB_per_formula_unit": 2.0}, "list_of_orders": [{"order": "parallel spins", "energy_meV_per_magnetic_atom": 0}, {"order": "spins opposed in none of the Re–Re pairs at 6.60 Å, half at 7.04 Å and half at 7.28 Å", "energy_meV_per_magnetic_atom": 17.5}, {"order": "spins opposed in 1/4 of the Re–Re pairs at 6.60 Å, 1/4 at 7.04 Å and none at 7.28 Å", "energy_meV_per_magnetic_atom": 19.8}, {"order": "spins opposed in half of the Re–Re pairs at 6.60 Å, half at 7.04 Å and half at 7.28 Å", "energy_meV_per_magnetic_atom": 31}, {"order": "spins opposed in all of the Re–Re pairs at 6.60 Å, none at 7.04 Å and all at 7.28 Å", "energy_meV_per_magnetic_atom": 47}]}, "ground_state": {"method": "r²SCAN+rVV10", "program": "dft", "energy_above_hull_meV_per_atom": 10}, "notes_on_the_results": {"notes": ["By their coarse meshes of k-points, the list's energies can be several meV off.", "The crystal's relaxation moved far from the starting structure.", "This is the lowest state found from 16 collinear starts. The list's distances and energies, per Re, are from rougher runs with fewer k-points, on the structure relaxed from parallel spins. With the two compared states relaxed and with the full k-points, the best other state of short period (spins opposed in none of the pairs at 6.60 Å, all at 7.04 Å and all at 7.28 Å) lies 27 meV per Re higher. An order that turns over less often, as with two layers up and two down, or unevenly, as with one spin in four, lies closer to parallel spins, at +15.4 meV per Re with the full k-points, but isn't counted as the best other state. At least one more order whose period is longer than the shortest in its direction lies closer too, and isn't counted either. The list leaves out further states, from +32 up.", "It is a half-metal, with its gap in the minority spin."]}}